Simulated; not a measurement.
{"formula": "Dy2O3", "space_group": "Ia-3", "property": "a dopant's or impurity's charge states, levels and formation energy", "of": {"defect": "Na on Dy's site", "site": ["Dy", "8a", 0, 0, 0]}, "series": ["Guests on Dy's site in Dy2O3 (Ia-3)", "Na on Dy's site in different crystals"], "results": {"r²SCAN": {"method": {"name": "r²SCAN supercell at one k-point, searched from several starting structures in PBEsol, corrected for its size, and set against HSE06's band edges, with the energies of the states that are stable or nearly so from a larger supercell of 160 atoms", "program": "VASP 6.6.1 for the supercells and the alignment of the band edges, and our DFT code for the host's permittivities, gap in HSE06 and competing phases, with our own scripts for the search, the relaxations and the size correction", "known_error": "As it's run here, against 16 measured levels of s and p elements on a site (12 in Si or Ge), this method was 0.09 eV off on average, or 7% of the gap (34% at worst), where guessing mid-gap is 31% off. That passed our mark. It gave no value for 2 more. The tests of the method as it's run here weren't blind: the calculation, and our rules for which values count, were refined after results on those cases had been seen, though nothing was fitted to them. Localised holes have come out as much as 0.8 eV too deep, which for Zn in Ga₂O₃ was 108% of the measured depth. Formation energies were checked only for 8 interstitial 3d metals in Si, and were 0.43 eV (16%) from measured ones on average, and mostly too low.", "formation_energies": "They are VASP's, all lowered by 0.22 eV, which is our DFT code's difference from it on single points at a charge of −2, each with its own elements. That is because VASP's PAW files here are lighter. For these runs in our DFT code, VASP's structures were stretched evenly by 0.67% in length, to its own lattice for this crystal."}, "values": {"host_band_gap_in_HSE06_eV": 5.45, "stable_charges": [0, -1, -2], "further_charges_may_be_stable": true, "transition_levels": [{"charges": "0/-1", "above_valence_band_eV": null, "below_conduction_band_eV": null}, {"charges": "-1/-2", "rests_on": "the carrier's orbital in the distorted cell without it, which avoids self-interaction", "above_valence_band_eV": 1.47, "below_conduction_band_eV": 3.98, "kind": "hole localised at the defect"}], "formation_energy_with_fermi_level_at_valence_band_top_eV": {"0": 4.11, "-1": 4.53, "-2": 6.0}, "formation_energy_with_fermi_level_in_mid_gap_eV": 0.55, "growth_for_these_energies": {"favours_the_defect": "most", "chemical_potentials_from_elements_at_0_K_eV": {"Na": -1.98, "Dy": -7.83}, "in_equilibrium_with": ["O₂ gas at 1000 K and 1 bar", "solid NaDyO₂ from the Materials Project"]}, "unpaired_electrons_outside_4f_shells": {"0": 0, "-1": 1, "-2": 0}, "capture_of_a_carrier": {"charge_before": -1, "captures": "electron", "zero_phonon_line_eV": 3.98, "relaxation_energy_eV": 1.1, "mean_phonon_energy_meV": 45, "huang_rhys_factor": 24.3, "classical_barrier_to_nonradiative_capture_eV": 1.89, "emission_peak_if_radiative_eV": 2.88, "emission_width_at_300_K_eV": 0.63}}, "bader_charges": {"method": "Bader's partition of r²SCAN's density in our DFT code, on VASP's structures and spins, in units of e. They are usually much smaller than formal charges. For these runs in our DFT code, VASP's structures were stretched evenly by 0.67% in length, to its own lattice for this crystal.", "by_the_cell's_charge": {"0": {"guest": 0.87, "atom_that_it_replaces": 2.17, "nearest_neighbours": [{"element": "O", "count": 6, "mean_charge": -1.21, "in_the_perfect_crystal": -1.44}]}, "−2": {"guest": 0.88, "atom_that_it_replaces": 2.17, "nearest_neighbours": [{"element": "O", "count": 6, "mean_charge": -1.44, "in_the_perfect_crystal": -1.44}]}}}, "second_code": {"method": "Our DFT code repeated the stable states in r²SCAN as single points on VASP's structures and spins, with its own PAW files and its own energies of the elements. It then searched each for a lower electronic state, with the spin free and the atoms held. The structures, the band edges, any change in a larger supercell and any hydrogen-like estimate are taken from the first calculation, so those aren't checked. For these runs in our DFT code, VASP's structures were stretched evenly by 0.67% in length, to its own lattice for this crystal. For a localised carrier only the closed shell at its structure was repeated, since its energy is taken from that.", "levels_above_valence_band": {"(−1/−2)": {"VASP_eV": 1.47, "dft_eV": 1.44, "difference_as_percent_of_the_gap": -0.5}}, "formation_energy_from_the_elements_in_mid_gap": {"VASP_eV": 6.63, "dft_eV": 6.41, "difference_as_percent": -3.4}, "search_by_charge": {"0": "It found no state more than 0.05 eV lower.", "−2": "It found no state more than 0.05 eV lower."}}}, "HSE06": {"method": {"name": "HSE06 supercell at one k-point, with the atoms relaxed from where r²SCAN left them after a search in PBEsol, and corrected for its size, with r²SCAN's changes of energy in a larger supercell of 160 atoms", "program": "Our DFT code, after the semilocal runs in VASP 6.6.1, with our own scripts for the search, the relaxations and the size correction", "known_error": "As it's run here, against 18 measured levels of s and p elements on a site (13 in Si or Ge), this method was 0.08 eV off on average, or 9% of the gap (36% at worst), and mostly too high, where guessing mid-gap is 32% off. That passed our mark. The tests of the method as it's run here weren't blind: the calculation, and our rules for which values count, were refined after results on those cases had been seen, though nothing was fitted to them. It usually binds a localised hole less deeply than the study in r²SCAN does."}, "values": {"host_band_gap_eV": 5.46, "stable_charges": [2, 0, -1, -2], "transition_levels": [{"charges": "+2/0", "above_valence_band_eV": 0.97, "below_conduction_band_eV": 4.49}, {"charges": "0/-1", "above_valence_band_eV": 1.01, "below_conduction_band_eV": 4.45}, {"charges": "-1/-2", "above_valence_band_eV": 1.08, "below_conduction_band_eV": 4.38}]}}, "DD-RSH-CAM": {"method": {"name": "DD-RSH-CAM supercell at one k-point, with the atoms relaxed from where r²SCAN left them after a search in PBEsol, and corrected for its size, with r²SCAN's changes of energy in a larger supercell of 160 atoms", "program": "Our DFT code, after the semilocal runs in VASP 6.6.1, with our own scripts for the search, the relaxations and the size correction", "known_error": "As it's run here, against 16 measured levels of s and p elements on a site (13 in Si or Ge), this method was 0.10 eV off on average, or 10% of the gap (42% at worst), and mostly too high, where guessing mid-gap is 31% off. That passed our mark. It gave no value for 2 more. The tests of the method as it's run here weren't blind: the calculation, and our rules for which values count, were refined after results on those cases had been seen, though nothing was fitted to them. Localised holes have come out over 1 eV too deep, which for Li in MgO is over 150% of the measured depth."}, "values": {"host_band_gap_eV": 6.73, "stable_charges": [3, 2, -1, -2], "further_charges_may_be_stable": true, "transition_levels": [{"charges": "+3/+2", "above_valence_band_eV": 0.93, "below_conduction_band_eV": 5.79}, {"charges": "+2/-1", "above_valence_band_eV": 1.92, "below_conduction_band_eV": 4.81}, {"charges": "-1/-2", "above_valence_band_eV": 2.29, "below_conduction_band_eV": 4.43}], "capture_of_a_carrier": {"charge_before": -1, "captures": "electron", "zero_phonon_line_eV": 4.43, "relaxation_energy_eV": 1.35, "mean_phonon_energy_meV": 45, "huang_rhys_factor": 30.2, "classical_barrier_to_nonradiative_capture_eV": 1.75, "emission_peak_if_radiative_eV": 3.08, "emission_width_at_300_K_eV": 0.69}}}}, "agreement": "The functionals r²SCAN, HSE06 and DD-RSH-CAM agree that this defect can turn negative (an acceptor level), but not on whether it can also turn positive (a donor level): in r²SCAN it is stable at a charge of 0, −1 and −2; in HSE06 at +2, 0, −1 and −2; in DD-RSH-CAM at +3, +2, −1 and −2. A level counts here however deep it is, and needn't dope the crystal. In r²SCAN a state at a disputed charge isn't counted, so that difference may not be real. Further charges may be stable in r²SCAN and DD-RSH-CAM. The one level that can be compared is (−1/−2): r²SCAN, HSE06 and DD-RSH-CAM put it 27%, 20% and 34% of the way up their gaps, and differ by 14% of the gap. Levels that aren't settled in r²SCAN are left out of this comparison, and may differ more. These results aren't independent: the hybrids start from r²SCAN's structures and spins, or from each other's, and try no other charge, and r²SCAN takes HSE06's band edges.", "formation_energy_from_the_elements_in_mid_gap": {"about": "The guest comes from its element at 0 K, and any atom that it replaces returns to its own, so no compound limits their chemical potentials. The Fermi level is in the middle of HSE06's gap, and each method has its own lowest charge there. The elements have r²SCAN's structures and magnetic orders in each method, but for weak moments and moves worth under 0.05 eV, and any change that r²SCAN found in a larger supercell is added in each. Unless it's noted otherwise, the r²SCAN and rev-vdW-DF2 values are VASP's, shifted by our DFT code's difference from it on single points in r²SCAN. The HSE06 value comes from the same code and supercells as its levels, with no dispersion forces. The rev-vdW-DF2 value comes from single points in VASP on r²SCAN's structures and spins, at each charge within 0.5 eV of the lowest in r²SCAN. HSE06's and rev-vdW-DF2's formation energies haven't been checked against measurements. The shift of VASP's values is 0.22 eV downwards. The 4f electrons of Dy are held in the core, in the metal too, which may move all these values alike by some tenths of an eV.", "r²SCAN": {"program": "VASP, shifted towards our DFT code", "charge": -2, "energy_eV": 6.41}, "HSE06": {"no_value": "It isn't settled in this method."}, "rev-vdW-DF2": {"program": "VASP, shifted towards our DFT code", "charge": -2, "energy_eV": 6.08}, "agreement": {"on_the_sign": "they agree", "spread_eV": 0.33, "spread_as_percent_of_the_mean_size": 5}}, "explaining_quantities": {"about": "These are for the first supercell, and the charges that came out stable, except those whose energy is only an estimate. Each functional relaxes from the last one's structure, and stops once it's predicted to gain under 8 meV more (16 in r²SCAN, after its first step), so distances may be a few hundredths of an Å off its own minimum, or still the last one's. One k-point can split bonds that should be equal, by as much as 6% for a soft centre in a narrow gap, and so a splitting of that size doesn't show a real distortion. A guest's move off its site may be false too. Orbitals are Kohn–Sham ones at the supercell's one k-point, which misses the band edges, and count from that functional's own valence-band top with no correction for the cell's charge, so they aren't transition levels. The nearest atoms needn't all be bonded.", "host_band_edges_on_r²SCAN's_structure_with_the_mean_potentials_aligned": {"r²SCAN": {"valence_band_top_eV": 0.0, "conduction_band_bottom_eV": 4.52}, "HSE06": {"valence_band_top_eV": -0.75, "conduction_band_bottom_eV": 4.7}}, "host_static_permittivity_in_r²SCAN_principal_values": [12.7, 12.7, 12.7], "r²SCAN": {"moments_and_shares": "within VASP's atomic spheres", "nearest_atoms_of_the_replaced_atom_Å": {"O": [2.28, 2.28, 2.28, 2.28, 2.28, 2.28]}, "by_charge": {"0": {"no_atom_moved_in_this_functional": true, "nearest_atoms_Å": {"O": [2.19, 2.25, 2.26, 2.27, 2.48, 2.53]}, "guest_off_its_site_Å": 0.35, "largest_move_of_a_host_atom_Å": 0.7, "the_cell's_moment_μB": 0, "highest_filled_orbital": {"eV": 0.2, "percent_on_the_guest": 0}, "lowest_empty_orbital": {"eV": 3.51, "percent_on_the_guest": 0}}, "-1": {"nearest_atoms_Å": {"O": [2.37, 2.41, 2.42, 2.44, 2.46, 2.54]}, "guest_off_its_site_Å": 0.1, "largest_move_of_a_host_atom_Å": 0.19, "percent_of_the_trapped_carrier_on_the_guest": 0}, "-2": {"no_atom_moved_in_this_functional": true, "nearest_atoms_Å": {"O": [2.43, 2.44, 2.44, 2.47, 2.47, 2.49]}, "guest_off_its_site_Å": 0.03, "largest_move_of_a_host_atom_Å": 0.19, "the_cell's_moment_μB": 0, "highest_filled_orbital": {"eV": 0.16, "percent_on_the_guest": 0}, "lowest_empty_orbital": {"eV": 5.03, "percent_on_the_guest": 0}}}}, "HSE06": {"moments_and_shares": "Hirshfeld's and Voronoi's, in our DFT code", "nearest_atoms_of_the_replaced_atom_Å": {"O": [2.28, 2.28, 2.28, 2.28, 2.28, 2.28]}, "by_charge": {"+2": {"nearest_atoms_Å": {"O": [2.17, 2.18, 2.18, 2.25, 2.3, 2.58]}, "guest_off_its_site_Å": 0.6, "largest_move_of_a_host_atom_Å": 1.96, "the_cell's_moment_μB": 0, "highest_filled_orbital": {"eV": 0.08, "percent_on_the_guest": 0}, "lowest_empty_orbital": {"eV": 4.66, "percent_on_the_guest": 1}}, "0": {"nearest_atoms_Å": {"O": [2.18, 2.23, 2.24, 2.24, 2.43, 2.49]}, "guest_off_its_site_Å": 0.36, "largest_move_of_a_host_atom_Å": 0.71, "the_cell's_moment_μB": 0, "highest_filled_orbital": {"eV": 0.17, "percent_on_the_guest": 0}, "lowest_empty_orbital": {"eV": 5.05, "percent_on_the_guest": 0}}, "-1": {"nearest_atoms_Å": {"O": [2.35, 2.4, 2.4, 2.42, 2.44, 2.54]}, "guest_off_its_site_Å": 0.12, "largest_move_of_a_host_atom_Å": 0.18, "the_cell's_moment_μB": 1, "moment_on_the_guest_μB": 0.01, "highest_filled_orbital": {"eV": 0.14, "percent_on_the_guest": 1}, "lowest_empty_orbital": {"eV": 1.67, "percent_on_the_guest": 1}}, "-2": {"nearest_atoms_Å": {"O": [2.42, 2.42, 2.43, 2.44, 2.45, 2.46]}, "guest_off_its_site_Å": 0.02, "largest_move_of_a_host_atom_Å": 0.17, "the_cell's_moment_μB": 0, "highest_filled_orbital": {"eV": 0.16, "percent_on_the_guest": 1}, "lowest_empty_orbital": {"eV": 5.98, "percent_on_the_guest": 1}}}}, "DD-RSH-CAM": {"moments_and_shares": "Hirshfeld's and Voronoi's, in our DFT code", "nearest_atoms_of_the_replaced_atom_Å": {"O": [2.28, 2.28, 2.28, 2.28, 2.28, 2.28]}, "by_charge": {"+3": {"nearest_atoms_Å": {"O": [2.15, 2.16, 2.28, 2.39, 2.45, 2.51]}, "guest_off_its_site_Å": 0.6, "largest_move_of_a_host_atom_Å": 1.82, "the_cell's_moment_μB": 3, "moment_on_the_guest_μB": 0.01, "highest_filled_orbital": {"eV": -0.06, "percent_on_the_guest": 0}, "lowest_empty_orbital": {"eV": 3.94, "percent_on_the_guest": 2}}, "+2": {"nearest_atoms_Å": {"O": [2.16, 2.16, 2.18, 2.24, 2.29, 2.56]}, "guest_off_its_site_Å": 0.58, "largest_move_of_a_host_atom_Å": 1.96, "the_cell's_moment_μB": 0, "highest_filled_orbital": {"eV": 0.08, "percent_on_the_guest": 0}, "lowest_empty_orbital": {"eV": 6.14, "percent_on_the_guest": 1}}, "-1": {"nearest_atoms_Å": {"O": [2.33, 2.39, 2.4, 2.42, 2.44, 2.55]}, "guest_off_its_site_Å": 0.15, "largest_move_of_a_host_atom_Å": 0.18, "the_cell's_moment_μB": 1, "moment_on_the_guest_μB": 0.01, "highest_filled_orbital": {"eV": 0.15, "percent_on_the_guest": 1}, "lowest_empty_orbital": {"eV": 3.93, "percent_on_the_guest": 2}}, "-2": {"nearest_atoms_Å": {"O": [2.42, 2.42, 2.43, 2.45, 2.45, 2.46]}, "guest_off_its_site_Å": 0.02, "largest_move_of_a_host_atom_Å": 0.17, "the_cell's_moment_μB": 0, "highest_filled_orbital": {"eV": 0.17, "percent_on_the_guest": 1}, "lowest_empty_orbital": {"eV": 7.29, "percent_on_the_guest": 1}}}}}, "structure": {"host": {"relaxed_in": "r²SCAN", "relaxed_by": "VASP 6.6.1", "cell": {"a": 10.599}, "sites": [["Dy", "8a", 0, 0, 0], ["Dy", "24d", 0.2823, 0, 0.25], ["O", "48e", 0.0986, 0.1412, 0.6295]], "starting_structure": "a calculated one from the Materials Project"}, "defect_in_r²SCAN": {"supercell_vectors_Å": [[0.0, 0.0, -10.599], [0.0, 10.599, 0.0], [10.599, 0.0, 0.0]], "the_16_nearest_atoms_from_the_guest_by_charge_Å": {"0": [["O", 1.45, -1.4, 0.85], ["O", 1.32, -1.69, -0.66], ["O", -1.25, 0.96, -1.62], ["O", -0.99, 1.39, 1.5], ["O", 1.82, 1.25, -1.15], ["O", -1.44, -1.69, 1.22], ["Dy", -2.42, 2.06, 0.01], ["Dy", 0.24, 2.4, -2.29], ["Dy", -2.09, -0.23, 2.67], ["Dy", 2.59, -0.18, -2.55], ["Dy", 0.15, -2.9, 2.24], ["Dy", -2.76, -0.23, -2.62], ["Dy", 0.19, 2.38, 3.02], ["Dy", 2.86, 2.75, 0.02], ["O", 1.28, 3.54, 1.43], ["Dy", -2.45, -3.22, 0.06]], "-1": [["O", 1.41, -1.16, 1.52], ["O", -1.2, 1.6, 1.35], ["O", 1.48, 1.46, -1.24], ["O", -1.65, -1.44, 1.07], ["O", 1.11, -1.58, -1.53], ["O", -1.47, 1.15, -1.72], ["Dy", -0.06, -2.61, 2.2], ["Dy", 2.57, -2.28, -0.08], ["Dy", -2.34, 0.02, 2.54], ["Dy", 2.24, -0.01, -2.7], ["Dy", -2.68, 2.35, -0.01], ["Dy", 0.05, 2.72, -2.42], ["Dy", 2.93, -0.01, 2.54], ["Dy", -0.05, 2.64, 2.89], ["Dy", 2.59, 2.98, -0.1], ["Dy", -2.68, -2.98, -0.07]], "-2": [["O", -1.17, 1.59, 1.43], ["O", 1.44, -1.17, 1.58], ["O", 1.59, 1.43, -1.18], ["O", -1.62, -1.47, 1.14], ["O", -1.46, 1.15, -1.63], ["O", 1.16, -1.63, -1.48], ["Dy", -2.3, 0.0, 2.59], ["Dy", -2.62, 2.27, -0.03], ["Dy", -0.03, -2.63, 2.27], ["Dy", 0.01, 2.6, -2.31], ["Dy", 2.61, -2.31, -0.01], ["Dy", 2.28, -0.03, -2.63], ["Dy", -0.03, 2.62, 2.96], ["Dy", 2.97, -0.04, 2.61], ["Dy", 2.63, 2.96, -0.04], ["Dy", -2.65, -3.0, 0.0]]}}}, "notes": {"on all the methods": ["Charges from +4 to −2 were calculated, in a supercell of 80 atoms whose images lie 10.6 Å apart. There, at one mean-value k-point, away from Γ, VASP relaxed 136 defect structures with PBEsol, and then, with r²SCAN, the best at each charge that the defect held. A relaxation stops, often at its first step in the second functional, once it is predicted to gain under 4 meV more in the first or 8 meV in the second (16 after its first step), and that gain is counted. One that runs out of steps may have up to 50 meV left. The size correction (after Kumagai and Oba) uses a static permittivity of 12.7. Of the structures in PBEsol, 52 began from random distortions on the reported site, at charges of +3, +2, +1, 0 and −2, and 16 of these came to no usable end. Where PBEsol left other forms near the best there, the lowest few were relaxed in r²SCAN too. Last, three in PBEsol began from the best structure of a nearby charge. That stage found no clearly lower state that is counted. Each of two sites of Dy had its own search through the charges. The numbers here are for the site Dy1, on which the defect costs least in PBEsol at a charge of −2.", "The levels on the other site are only for information, and are from r²SCAN's energies in the first supercell, counted from HSE06's valence-band top. On Dy2 it costs 0.11 eV more in mid-gap, and has (0/−1) unsettled at 0.95 eV; (−1/−2) at 1.54 eV.", "Only the nearest neighbours are listed, so longer bonds may be left out.", "An element's sites are numbered in the order in which the structure lists them.", "Every value leaves out spin–orbit coupling, which in r²SCAN narrows the host's gap by 0.02 eV (0%).", "The host was relaxed with its symmetry kept. On a coarser k-mesh that both codes took, VASP's gap with the supercell's PAW files differs from our DFT code's in HSE06 by +0.041 eV (+0.7%), and in DD-RSH-CAM by +0.044 eV (+0.7%). The conduction-band bottom is set by our DFT code's gap, so depths below it from VASP's cells would change by as much against VASP's own.", "DD-RSH-CAM's share of exact exchange comes from the electronic permittivity in r²SCAN, and wasn't made self-consistent. Fitted to the screening in the random-phase approximation on r²SCAN's bands, its inverse range is 1.41 Å⁻¹.", "The search can still miss a lower structure. In 91 settled defects of a random sample, twelve further random starting structures at each charge that they held lowered the least energy at some Fermi level by over 0.1 eV in 11, in r²SCAN's first supercell. The median of those falls was 0.4 eV (17% of the gap), and the largest 1.9 eV. Counting unstable charges too, 27 of 424 states fell by over 0.1 eV. This record's values include no such further random structures.", "Our DFT code ran the hybrids, and any G₀W₀, on VASP's lattice, where its own r²SCAN has this crystal under a pressure of 3.3 GPa. ", "To scale any error here, 0.1 eV is 1.8% of this crystal's gap in HSE06. The tests and other runs of ours that the methods' notes cite mostly used earlier builds of the programs."], "on r²SCAN": ["Aligned by the mean electrostatic potential, HSE06's valence-band top lies 0.75 eV below r²SCAN's, and its conduction-band bottom 0.18 eV above r²SCAN's, whose gap is 4.52 eV with the supercell's settings. The 4f electrons of Dy are held in the core, so any band edge, level or trapping that they would bring is left out. Unless it is said below, a deep level stays put while those edges move, so its depth changes by that edge's shift.", "With r²SCAN, VASP also relaxed the states that are stable or nearly so in a larger supercell, of 160 atoms whose images lie 15.0 Å apart, and corrected them likewise. That changed their energies by +0.01 eV at 0, −0.01 eV at −1 with the hole trapped and −0.01 eV at −2. The results include those changes, while the structures and the relaxation that follows a capture are the first cell's. Any other charge takes the change of the nearest one that was repeated without a trapped carrier. Counting from the valence-band top, the first cell alone gave (0/−1) unsettled at 0.44 eV; (−1/−2) at 1.47 eV.", "The level (0/−1) isn't settled, since if the localised hole comes out too deep, it comes out too near the valence band. The crossing (0/−2) doesn't depend on that, and lies 0.95 eV above the valence-band top. At the level (−1/−2) the hole is localised on a single O (one with 3 Dy and 1 Na neighbours). Its energy is taken from the orbital that it empties, in the distorted cell with that orbital filled, since r²SCAN would spread it out, and moves with the valence-band top from r²SCAN to HSE06.", "At a charge of −2, it has 6 O at 2.43 to 2.49 Å, where Dy had 6 O at 2.28 Å. At a charge of 0, it has 6 O at 2.19 to 2.53 Å, where Dy had 6 O at 2.28 Å, and lies 0.3 Å off the site, and two O have formed a bond of 1.55 Å. At a charge of −1 the defect has the localised hole. 70% of its orbital is on one O, with 6% on another O nearby. The first O's 3 bonds to Dy, of 2.17 to 2.27 Å, lengthen by between 0.11 and 0.14 Å, and its bond to Na, of 2.47 Å, lengthens by 0.07 Å.", "At a charge of −1 the defect can capture an electron from the conduction-band bottom, which frees 3.98 eV. The atoms then move, by 3.0 amu^½ Å in mass-weighted distance, and give 1.10 eV to phonons, so the emission peaks at 2.88 eV. Of that relaxation, 0.32 eV is the correction for the cell's size, mostly for the ions' polarisation beyond it. The motion and its forces are only those within the cell. By the forces that set off that motion, the phonons' mean energy is 45 meV, and so the Huang–Rhys factor is 24. That makes the band 0.53 eV wide at half its height in the cold, and 0.63 eV at 300 K. The two states' parabolas cross 1.9 eV up, which is the classical barrier to capture without light. Any error in HSE06's gap passes into these energies. Stiff modes rule the phonons' mean energy, so the Huang–Rhys factor is a lower bound. In our tests of an earlier version of this method in GaN, emission peaks were 0.15 to 0.9 eV too low, or 4 to 26% of its gap.", "At a charge of +1, r²SCAN's own state would be stable. It is left out, since this method can't put a further hole's energy on the same footing as the trapped first one's, so the defect may well turn positive.", "These further numbers aren't settled. States at a charge of +2 and +1 aren't counted, since this method can't put a further, loosely held hole on the same footing as the trapped first one. If they are counted, then by r²SCAN's own states, at +4, +3, +2, +1, 0, −1 and −2, without the trapped one, (+2/+1) lies 0.33 eV above the valence-band top, and (+1/−2) lies 0.95 eV above the valence-band top.", "By this method a hole also traps itself in the perfect crystal, by 0.48 eV, so no more than the rest of its depth binds it to the defect.", "These numbers aren't settled, and are only for information. Counted from the valence-band top, the runs put the level (0/−1) at 0.42 eV.", "O₂ is taken as no richer than at 1000 K and 1 bar, and all else is at 0 K. With the Fermi level less than 2.45 eV below the conduction-band bottom its energy is below zero, so it would form until it had pushed the Fermi level back.", "HSE06 often makes so wide a gap too narrow, by a few tenths of an eV or, in the widest, by over 2 eV, so levels may lie further from one edge or both than is given, and one just inside the true gap may be missed. The edges' error also passes into the formation energies of charged states, and of those with a shallow or localised carrier.", "The chemical potentials rest on energies at 0 K in r²SCAN, by our DFT code, of the elements, the host and any competing phases, each relaxed within its symmetry and searched for lower magnetic states in small cells. Those phases were picked from lists of known and predicted crystals by earlier calculations and learned potentials' estimates, so one may have been missed. Unmeasured cells that seem to be only the host with a little of the guest weren't counted.", "The potentials depend on a compound of which our lists have no measured structure. If it isn't really so stable, the defect would usually cost less.", "In our DFT code's runs too the 4f electrons of Dy were held in the core, which can put a potential that is counted from the metal some tenths of an eV off.", "Between the charges 0 and −2 this Na's Bader charge changes by only 0.01 e, so the carriers that make that difference probably lie mostly on the host's atoms.", "This Na has no valence electron left to give once the defect's charge is −2, so at 0 the further holes are on the host's atoms."], "on HSE06": ["Our DFT code then relaxed the perfect cell and eight of the defect's structures in HSE06, on the same lattice. The perfect cell's atoms hardly moved. The valence-band top and the gap of 5.46 eV are HSE06's by our DFT code for the crystal's own cell, whose atoms were relaxed likewise, but on a k-mesh and with its symmetry kept. That widened the gap by 0.01 eV. The 4f electrons of Dy are held in the core, so any band edge, level or trapping that they would bring is left out.", "At each structure's end our DFT code searched for a lower electronic state, with the net spin free. The atoms were held in that search, so it can miss a state that is lower only once they have moved. At a charge of +4 the state that counts is that search's, with opposed moments and no net spin, and lies 1.04 eV below the state with no net spin from which the search began, which is part of its gain on relaxing.", "With r²SCAN, VASP also relaxed the states that are stable or nearly so in a larger supercell, of 160 atoms whose images lie 15.0 Å apart, and corrected them likewise. That changed their energies by +0.01 eV at 0, −0.01 eV at −1 and −0.01 eV at −2. HSE06 wasn't run in that cell, and its energies at those charges are given the same changes. Any other charge takes the change of the nearest one that was repeated without a trapped carrier. Where its own hole is spread and not trapped, that state takes the change of the one without it.", "As the Fermi level rises through the gap, the defect's charge goes from +2 to 0, then −1, then −2. (+2/0) lies 0.97 eV above the valence-band top and 4.49 eV below the conduction-band bottom. It takes more than one electron at once (negative U), and there the charge +1 lies 0.21 eV higher. (0/−1) lies 1.01 eV above the valence-band top and 4.45 eV below the conduction-band bottom. (−1/−2) lies 1.08 eV above the valence-band top and 4.38 eV below the conduction-band bottom.", "Counting from the valence-band top, the study from r²SCAN's energies, in HSE06's gap of 5.45 eV on r²SCAN's structure, has (0/−1) unsettled at 0.42 eV; (−1/−2) at 1.47 eV. That study's energy at a charge of −1 isn't plain r²SCAN's, whose self-interaction tends to spread a carrier. The trapped hole's energy is taken from its orbital, as calculated in the same structure without that carrier.", "At a charge of −2, it has 6 O at 2.42 to 2.46 Å, where Dy had 6 O at 2.28 Å. At a charge of −1, with one unpaired electron and 77% of the atoms' spin on one O, it has 6 O at 2.35 to 2.54 Å, where Dy had 6 O at 2.28 Å. At a charge of 0, it has 6 O at 2.18 to 2.49 Å, where Dy had 6 O at 2.28 Å, and lies 0.4 Å off the site, and 2 O atoms have moved 0.7 Å off their sites, and two O have formed a bond of 1.52 Å. At a charge of +2, it has 6 O at 2.17 to 2.58 Å, where Dy had 6 O at 2.28 Å, and lies 0.6 Å off the site, and one O atom has moved 2.0 Å off its site, and two O have formed a bond of 1.43 Å.", "At a charge of +4 it can rearrange, but the best such structure that was found misses being stable by 0.52 eV where it comes nearest: it has 6 O at 2.14 to 2.54 Å, where Dy had 6 O at 2.28 Å, and lies 0.7 Å off the site, and one O atom has moved 1.5 Å off its site, and two O have formed a bond of 1.43 Å.", "The defect's own relaxation in HSE06 gained 2.94 eV at +4, 0.46 eV at +3, 1.69 eV at +2, 0.16 eV at +1, 0.06 eV at 0, 0.01 eV at −1 and 0.02 eV at −2. With self-interaction taken out, the study in r²SCAN traps a hole 1.47 eV from the valence-band top, at a charge of −1. Methods can differ by half an eV or more on such a carrier, even on one structure.", "The following capture's numbers are only for information, and aren't settled, since one of its two states isn't counted as stable. At a charge of +2 the defect can capture an electron from the conduction-band bottom, which frees 4.28 eV. The atoms then rearrange, by 9.0 amu^½ Å in mass-weighted distance, and give 3.25 eV to phonons, so the emission peaks at 1.03 eV. Of that relaxation, 0.32 eV is the correction for the cell's size, mostly for the ions' polarisation beyond it. The motion and its forces are only those within the cell. An atom moves by 1.5 Å or more, even to the nearest copy of the final structure. Any error in HSE06's gap passes into these energies. So this capture's relaxation may include a step from one well to another, which one pair of parabolas doesn't describe, and no phonon energy, Huang–Rhys factor, barrier or width is given. This capture is at the level (+2/+1), 1.18 eV above the valence-band top and 4.28 eV below the conduction-band bottom. That isn't among the levels above, since the state at a charge of +1 misses being stable by 0.21 eV where it comes nearest. In that state, with one unpaired electron and 81% of the atoms' spin on two O, it has 6 O at 2.12 to 2.48 Å, where Dy had 6 O at 2.28 Å, and lies 0.5 Å off the site, and one O atom has moved 1.1 Å off its site, and two O have formed a bond of 1.43 Å.", "The charge −1 is stable by only 0.04 eV, which is within this method's error, so it may not be stable at all. HSE06 often makes so wide a gap too narrow, by a few tenths of an eV or, in the widest, by over 2 eV, so levels may lie further from one edge or both than is given, and one just inside the true gap may be missed.", "The search can miss holes that are trapped on separate anions, and the hybrid was given a further start for them only where its notes say so, on one choice of atoms. So a state with several holes may lie lower than any here, by some tenths of an eV or more, which would move or add levels on the valence band's side.", "At a charge of +2, some of the holes are in a bond between the host's own O atoms. In HSE06 the lowest such bond that we found in the perfect crystal, calculated likewise, has its own level (+2/0) 0.40 eV above the valence-band top. To move two of the defect's holes into one far away would cost 1.12 eV at +2 (by that bond's energy in the first supercell). The perfect crystal wasn't tried with several such bonds, which may attract each other, so a level at which a second one forms may still be the host's.", "This Na has no valence electron left to give once the defect's charge is −2, so at 0 and +2 the further holes are on the host's atoms."], "on DD-RSH-CAM": ["Our DFT code then relaxed the perfect cell and eight of the defect's structures in DD-RSH-CAM, on the same lattice. The perfect cell's atoms hardly moved. The valence-band top and the gap of 6.73 eV are DD-RSH-CAM's by our DFT code for the crystal's own cell, whose atoms were relaxed likewise, but on a k-mesh and with its symmetry kept. That narrowed the gap by 0.01 eV. The 4f electrons of Dy are held in the core, so any band edge, level or trapping that they would bring is left out. DD-RSH-CAM's share of exact exchange falls from 100% at short range to 25% at long range, which is the inverse of the crystal's electronic permittivity, and is half way between at 0.3 Å.", "At each structure's end our DFT code searched for a lower electronic state, with the net spin free. The atoms were held in that search, so it can miss a state that is lower only once they have moved. For the states that count it found none more than 0.03 eV lower.", "With r²SCAN, VASP also relaxed the states that are stable or nearly so in a larger supercell, of 160 atoms whose images lie 15.0 Å apart, and corrected them likewise. That changed their energies by +0.01 eV at 0, −0.01 eV at −1 and −0.01 eV at −2. DD-RSH-CAM wasn't run in that cell, and its energies at those charges are given the same changes. Any other charge takes the change of the nearest one that was repeated without a trapped carrier. Where its own hole is spread and not trapped, that state takes the change of the one without it.", "As the Fermi level rises through the gap, the defect's charge goes from +3 to +2, then −1, then −2. (+3/+2) lies 0.93 eV above the valence-band top and 5.79 eV below the conduction-band bottom. (+2/−1) lies 1.92 eV above the valence-band top and 4.81 eV below the conduction-band bottom. It takes more than one electron at once (negative U), and there the charge +1 lies 0.13 eV higher and 0 lies 0.11 eV higher. (−1/−2) lies 2.29 eV above the valence-band top and 4.43 eV below the conduction-band bottom.", "Counting from the valence-band top, the study from r²SCAN's energies, in HSE06's gap of 5.5 eV, has (0/−1) unsettled at 0.42 eV; (−1/−2) at 1.47 eV. That puts (−1/−2) 3.98 eV below HSE06's conduction-band bottom. That study's energy at a charge of −1 isn't plain r²SCAN's, whose self-interaction tends to spread a carrier. The trapped hole's energy is taken from its orbital, as calculated in the same structure without that carrier.", "At a charge of −2, it has 6 O at 2.42 to 2.46 Å, where Dy had 6 O at 2.28 Å. At a charge of −1, with one unpaired electron and 86% of the atoms' spin on one O, it has 6 O at 2.33 to 2.55 Å, where Dy had 6 O at 2.28 Å. At a charge of +2, it has 6 O at 2.16 to 2.56 Å, where Dy had 6 O at 2.28 Å, and lies 0.6 Å off the site, and one O atom has moved 2.0 Å off its site, and two O have formed a bond of 1.41 Å. At a charge of +3, with three unpaired electrons and 79% of the atoms' spin on three O, it has 6 O at 2.15 to 2.51 Å, where Dy had 6 O at 2.28 Å, and lies 0.6 Å off the site, and one O atom has moved 1.8 Å off its site, and two O have formed a bond of 1.30 Å.", "At a charge of 0 it can rearrange, but the best such structure that was found misses being stable by 0.11 eV where it comes nearest: it has 6 O at 2.17 to 2.50 Å, where Dy had 6 O at 2.28 Å, and lies 0.4 Å off the site, and 2 O atoms have moved 0.7 Å off their sites, and two O have formed a bond of 1.49 Å.", "At a charge of +4 the run of a structure that isn't among the stable ones in r²SCAN didn't finish soundly, and is left out.", "The defect's own relaxation in DD-RSH-CAM gained 0.87 eV at +3, 2.68 eV at +2, 0.41 eV at +1, 0.09 eV at 0, 0.03 eV at −1 and 0.01 eV at −2. With self-interaction taken out, the study in r²SCAN traps a hole 1.47 eV from the valence-band top, at a charge of −1. Methods can differ by half an eV or more on such a carrier, even on one structure.", "At a charge of −1 the defect can capture an electron from the conduction-band bottom, which frees 4.43 eV. The atoms then move, by 3.6 amu^½ Å in mass-weighted distance, and give 1.35 eV to phonons, so the emission peaks at 3.08 eV. Of that relaxation, 0.32 eV is the correction for the cell's size, mostly for the ions' polarisation beyond it. The motion and its forces are only those within the cell. By the forces that set off that motion, the phonons' mean energy is 45 meV, and so the Huang–Rhys factor is 30. That makes the band 0.58 eV wide at half its height in the cold, and 0.69 eV at 300 K. The two states' parabolas cross 1.8 eV up, which is the classical barrier to capture without light. Any error in DD-RSH-CAM's gap passes into these energies. Stiff modes rule the phonons' mean energy, so the Huang–Rhys factor is a lower bound. This hybrid's light, as it's calculated here, wasn't checked against measurement.", "In our tests on oxides of Zn, Cd or main-group metals, DD-RSH-CAM's gap was usually wider than the measured one, in nine of them by 0.7 eV on average. So this gap may be too wide, and levels may lie nearer one edge or both than is given.", "The search can miss holes that are trapped on separate anions, and the hybrid was given a further start for them only where its notes say so, on one choice of atoms. So a state with several holes may lie lower than any here, by some tenths of an eV or more, which would move or add levels on the valence band's side.", "At a charge of +3 or +2, some of the holes are in a bond between the host's own O atoms. In DD-RSH-CAM the lowest such bond that we found in the perfect crystal, calculated likewise, has its own level (+2/0) 1.36 eV above the valence-band top. To move two of the defect's holes into one far away would cost 1.21 eV at +2 (by that bond's energy in the first supercell). The perfect crystal wasn't tried with several such bonds, which may attract each other, so a level at which a second one forms may still be the host's.", "This Na has no valence electron left to give once the defect's charge is −2, so at +2 the further holes are on the host's atoms."]}, "run_times": ["HSE06 single point, with a search for lower states, in our DFT code, 2 runs (80 atoms): 390 to 1,026 s each on 8 vCPUs (AMD EPYC).", "HSE06 relaxation, with a search for lower states, in our DFT code, 10 runs (80 atoms): 262 to 6,947 s each on 8 vCPUs (AMD EPYC, Intel Xeon).", "HSE06 band edges of the host in our DFT code (40 atoms): 62 s on 16 vCPUs (AMD EPYC).", "HSE06 relaxation of the host's own cell in our DFT code (40 atoms): 125 s on 8 vCPUs (AMD EPYC).", "HSE06 band edges of the host in our DFT code (40 atoms): 200 s on 8 vCPUs (Intel Xeon).", "DD-RSH-CAM single point, with a search for lower states, in our DFT code, 2 runs (80 atoms): 574 to 638 s each on 8 vCPUs (AMD EPYC, Intel Xeon).", "DD-RSH-CAM relaxation, with a search for lower states, in our DFT code, 8 runs (80 atoms): 232 to 10,191 s each on 8 vCPUs (AMD EPYC, Intel Xeon).", "DD-RSH-CAM band edges of the host in our DFT code (40 atoms): 78 s on 16 vCPUs (AMD EPYC).", "DD-RSH-CAM relaxation of the host's own cell in our DFT code (40 atoms): 244 s on 8 vCPUs (AMD EPYC).", "DD-RSH-CAM band edges of the host in our DFT code (40 atoms): 572 s on 8 vCPUs (Intel Xeon).", "DD-RSH-CAM relaxation, with a search for lower states, in our DFT code, which ended unfinished: 21,618 s on 8 vCPUs (Intel Xeon).", "HSE06 single point of a reference in our DFT code, 2 runs (1 to 2 atoms): 18 to 31 s each on 8 vCPUs (AMD EPYC).", "r²SCAN single point, with a search for lower states, in our DFT code, 4 runs (80 atoms): 59 to 94 s each on 8 vCPUs (AMD EPYC).", "r²SCAN single point of a reference in our DFT code, 2 runs (1 to 2 atoms): 4 s each on 8 vCPUs (AMD EPYC)."]}